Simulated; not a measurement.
{"formula": "Ti2O", "space_group": "P-3m1", "property": "core-level shift in X-ray photoemission", "of": {"line": "O 1s", "reference": "IrO₂, in space group 136"}, "method": {"name": "r²SCAN without spin–orbit coupling, with a core electron lifted to the Fermi level on one atom in a supercell of 54 atoms, and the valence electrons relaxed (ΔSCF). Our own script subtracts the reference crystal's result", "program": "VASP 6.6.1", "known_error": "In our tests on 43 lines of metals it missed the measured shifts by 0.3 eV on average, and Pd's and Pt's in intermetallics were about 0.6 too high."}, "notes": ["A positive shift is a higher binding energy than the reference's. The initial-state part is from the level's depth in the ground state, and the screening part is positive where the hole is screened less well than in the reference. Satellites, vibrations and surfaces are left out.", "The level's depth is from the crystal's own cell, and the screening part from two runs of the supercell with the same settings, with the hole and without. There the hole's atom is a species of its own, and the others may have softer PAW files.", "The reference was calculated at its measured structure.", "The remaining notes are on the crystal's structure and ground state.", "A real form can lie above another if it is made at high pressure or temperature. DFT can also misrank two forms, as r²SCAN puts rutile above anatase, and hcp Co above bcc."], "caution": "The crystal's structure or ground state is in some doubt; see the notes after the results.", "structure": {"cell": {"a": 2.952, "c": 4.813}, "sites": [["Ti", "2d", "1/3", "2/3", 0.2688], ["O", "1a", 0, 0, 0]], "relaxed_in": "r²SCAN", "starting_structure": "a calculated one from the Materials Project"}, "values": {"binding_energy_from_the_fermi_level_eV": 531.99, "binding_energy_shift_eV": 1.99, "initial_state_part_eV": 1.42, "screening_part_eV": 0.57, "counted_from": "the Fermi level", "reference_counted_from": "the Fermi level"}, "ground_state": {"method": "r²SCAN", "program": "our DFT code", "energy_above_hull_meV_per_atom": 6, "magnetic_order": "none"}, "notes_on_the_results": {"notes": ["The remaining notes are on the crystal's structure and ground state.", "The crystal lies 6 meV per atom above another structure of this formula, one built by analogy with a form of Ti₆O₂N, in space group Pnnm."]}, "run_times": {"this_property": ["VASP, r²SCAN ground state with its core levels, 2 runs: 39 s (3 atoms, 6,776 k-points) and 61 s (6 atoms, 1,408 k-points) on 16 vCPUs.", "VASP, r²SCAN ΔSCF core-level binding energy from a ground state and a core-hole run, 2 runs: 13 min (54 atoms, 48 k-points) and 15 min (48 atoms, 75 k-points) on 16 vCPUs (Intel Xeon).", "Together these used 7.8 vCPU-hours.", "Its runs, timed or not, include those on its reference."]}}